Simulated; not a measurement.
{"material": "amorphous SiO₂/largely crystalline HfO₂ with an oxide layer of 75% Zr and 25% Dy", "family": "dipole layers between amorphous silica and largely crystalline hafnia", "design": {"dopant": "Dy", "codopant": "Zr", "share": 75}, "added_cations_1e14_per_cm2": {"Dy": 1.81, "Zr": 5.44}, "method": "Learned potentials made this structure. NEP89 quenched the two films, and PET-MAD relaxed them, and then, with every mass set to 25 u, melted the middle of the stack at 5000 K, held it at 3200 K for 4.5 ps, cooled it to 1400 K in 9 ps and then to 100 K, and relaxed it. r²SCAN in our DFT code at 500 eV (PAW, Γ point, dipole correction) then relaxed it for up to 12 steps, towards 0.12 eV/Å. Atoms tagged 0 stayed where the potentials put them, and those tagged 2 moved as one body. The undoped stacks' and crystalline oxides' values were calculated beforehand in our DFT code, with the same PAW files. A threshold shift is the vacuum step of a blank, which is the same stack with a layer of HfO₂, less this stack's. The learned potential is poor for open 4f shells, so it melted Y in place of Dy, and only the DFT relaxation tells the two apart. There Dy is trivalent, with its 4f electrons held in the core, so their levels are left out of the gap.", "check_against_measurements": "This method missed its check: for six elements, differences between mean shifts were 0.32 V off, where 0.25 was allowed and predicting no change gives 0.44. That supports a large change's direction, and not its size. The other quantities are unchecked. Measured with Dy alone, in other stacks: about −0.25 V from a 1 nm cap, of which an unknown share reached the interface (Van Elshocht et al., Journal of Vacuum Science and Technology B 27, 209, 2009). No measured shift was compared for Zr.", "limits": "There is no silicon channel, gate metal or fixed charge, and the layer was put at the interface by hand. The potentials have no explicit long-range electrostatics. PET-MAD's energies favour large dipoles more than r²SCAN's do, so it probably exaggerates differences between layers. The slab's free faces can set its gap. The melt's height is fixed by an assumed volume for each oxide, which the added thickness mostly repeats.", "note": "This is one small glass. Its step scatters from glass to glass by 0.6 to 1.2 V, depending on the layer, so only the mean of many is a prediction. A state's shares are as our DFT code divides it among the atoms, and another division would give other shares.", "caution": "Some of these results are doubtful; see the notes after them.", "zero_of_the_shifts": "The blank only adds HfO₂ to HfO₂, which should shift nothing, yet its vacuum step lies 0.26 ± 0.05 V from that of the stack with no layer, for an unknown cause. So the zero of these shifts is unsure by about that much, and those from the blank were mostly more negative than the measured ones. This layer's mean shift is negative from the blank and positive from the stack with no layer, so the calculation doesn't show which way it moves a threshold.", "threshold_shift_of_all_cells_V": {"mean": -0.199, "standard_error": 0.063, "cells": 128, "mean_from_the_stack_with_no_layer": 0.065}, "r2SCAN": {"vacuum_step_hafnia_less_silica_eV": -1.371, "slab_gap_eV": 4.189, "highest_filled_state_shares": {"O": 0.95, "Si": 0.01, "Hf": 0.01, "Dy": 0.0, "Zr": 0.03}, "lowest_empty_state_shares": {"O": 0.42, "Si": 0.0, "Hf": 0.58, "Dy": 0.0, "Zr": 0.01}, "threshold_shift_V": -0.237, "largest_force_left_eV_per_angstrom": 0.086, "dopants": {"Dy": {"effective_coordination_number": 6.33, "oxygen_bond_angstrom": 2.331, "share_of_its_oxygens_on_Si": 0.5, "share_of_its_oxygens_on_Hf": 0.42}, "Zr": {"effective_coordination_number": 5.2, "oxygen_bond_angstrom": 2.069, "share_of_its_oxygens_on_Si": 0.43, "share_of_its_oxygens_on_Hf": 0.57}}, "Si_O_Si_bridges": 41, "oxygens_on_one_Si": 14, "O_O_bonds": 0}, "structure_from_the_learned_potentials": {"cell_angstrom": [10.5, 10.5, 29.0], "elements": "O O O Si O Si O Si O O O Si Si O Si O Si O O Si O O O Si Si O O O Si Si O Si O Si O Si O Si O Si O O Si O Si O O O O Si O O O O O O O O O O Si O Si O Si O O O O O Si O Hf Hf O Hf O O O O O O Hf O Hf Hf O Hf O Hf O O O O O Hf Hf Hf O O Hf O Hf O O O O Hf Hf O O O Hf O O O Hf O O Hf O O O Hf O O O O O O Hf O Hf O O O Hf O O Hf O O Hf O Dy O O O O Zr O O O O Dy Zr O Zr O Zr O O O Zr Zr O O", "tags": "11101001101000111110100100000011100101010110010010110101001111001000111022211212212212111122111211121212112121212212112221222121211121221212122111111111111111111111111", "positions_angstrom": [[2.538, 5.814, 9.907], [4.405, 0.804, 9.783], [1.671, 9.189, 9.941], [3.048, 6.274, 8.406], [4.109, 5.189, 11.91], [3.704, 4.766, 5.94], [3.866, 1.414, 7.451], [3.946, 2.263, 10.434], [2.374, 10.427, 12.013], [5.513, 8.206, 5.326], [8.53, 3.379, 12.319], [8.765, 9.824, 6.258], [5.03, 0.634, 8.268], [2.208, 0.648, 5.502], [1.798, 8.957, 11.552], [5.36, 9.433, 12.286], [5.626, 7.192, 8.96], [7.389, 10.23, 10.91], [8.568, 1.662, 9.753], [8.962, 6.721, 6.45], [0.787, 8.102, 16.414], [8.94, 5.704, 7.729], [10.147, 10.12, 5.414], [2.701, 6.053, 11.513], [7.987, 1.631, 8.245], [7.657, 6.452, 5.479], [0.04, 3.918, 8.887], [5.44, 9.821, 7.376], [5.764, 9.775, 5.769], [8.961, 4.293, 8.526], [3.9, 2.085, 12.066], [6.668, 8.889, 11.481], [0.815, 1.31, 9.309], [3.611, 1.467, 5.851], [2.461, 5.691, 5.338], [4.483, 6.001, 16.232], [8.666, 0.412, 7.448], [8.82, 1.955, 13.085], [1.766, 6.825, 7.584], [0.737, 10.198, 9.079], [6.324, 6.992, 7.523], [8.116, 4.475, 9.874], [5.386, 4.814, 10.894], [6.371, 1.542, 8.318], [6.106, 6.777, 5.918], [9.458, 0.821, 12.061], [8.414, 3.063, 7.596], [5.112, 5.533, 5.515], [9.77, 9.834, 9.754], [1.471, 6.856, 5.975], [6.248, 8.167, 10.055], [0.542, 3.193, 11.382], [4.819, 0.511, 5.174], [5.181, 3.327, 10.32], [8.879, 8.308, 6.855], [6.658, 5.098, 11.836], [3.632, 4.993, 7.561], [3.628, 3.132, 5.528], [2.799, 7.658, 11.736], [0.509, 8.761, 12.504], [8.836, 0.322, 10.625], [9.37, 5.692, 11.946], [1.202, 9.896, 5.921], [1.726, 8.403, 5.441], [8.174, 4.728, 11.458], [1.096, 9.805, 7.525], [4.09, 7.516, 8.604], [7.354, 10.024, 5.442], [7.578, 1.449, 13.903], [2.613, 2.954, 9.822], [0.948, 2.873, 9.859], [10.402, 6.494, 5.708], [4.149, 9.322, 23.392], [9.406, 9.317, 23.404], [5.296, 0.569, 23.826], [2.629, 9.0, 16.161], [1.788, 3.964, 20.14], [0.369, 2.317, 22.008], [2.83, 9.842, 14.36], [5.621, 5.821, 22.007], [5.292, 4.072, 23.821], [9.575, 5.472, 14.583], [4.145, 5.818, 23.391], [8.152, 2.317, 21.821], [5.769, 0.279, 18.012], [1.487, 0.569, 22.29], [2.098, 9.194, 18.248], [3.413, 9.12, 19.775], [1.674, 0.689, 20.094], [8.659, 6.009, 19.74], [0.372, 9.319, 22.009], [8.147, 5.821, 21.82], [4.354, 5.884, 17.895], [4.4, 4.007, 19.912], [9.718, 9.966, 18.204], [1.482, 7.568, 22.286], [3.348, 2.356, 19.792], [0.863, 0.74, 18.217], [1.505, 0.495, 16.282], [2.856, 0.574, 23.765], [0.766, 7.45, 18.288], [0.049, 7.563, 23.819], [3.243, 5.637, 19.69], [5.291, 7.569, 23.823], [5.866, 3.701, 14.136], [6.997, 0.309, 19.789], [8.11, 0.569, 23.783], [8.199, 5.665, 16.293], [4.146, 2.318, 23.394], [4.727, 1.519, 14.554], [2.894, 5.816, 21.803], [1.759, 5.704, 18.258], [1.483, 4.067, 22.287], [2.9, 9.33, 21.804], [4.912, 8.97, 18.391], [5.627, 9.322, 22.012], [0.391, 4.085, 18.614], [1.889, 7.552, 20.138], [2.852, 4.07, 23.76], [9.404, 2.315, 23.404], [0.367, 5.816, 22.004], [7.136, 7.575, 20.204], [8.106, 7.57, 23.777], [6.737, 4.07, 22.303], [0.048, 4.066, 23.822], [10.27, 2.329, 18.034], [2.899, 2.317, 21.803], [9.659, 9.851, 14.67], [2.852, 7.571, 23.755], [9.591, 4.321, 20.012], [8.288, 9.312, 19.642], [1.711, 5.388, 12.61], [9.401, 5.815, 23.403], [9.79, 5.758, 17.77], [8.105, 4.068, 23.777], [8.156, 9.327, 21.821], [3.323, 1.685, 16.206], [0.053, 0.566, 23.824], [4.31, 0.608, 19.583], [6.741, 0.57, 22.307], [7.359, 8.75, 17.952], [5.626, 2.319, 22.013], [6.736, 7.57, 22.304], [7.331, 5.704, 18.344], [9.363, 7.651, 13.579], [7.827, 3.749, 16.152], [4.068, 10.406, 16.688], [5.219, 2.12, 17.142], [2.423, 2.473, 14.517], [0.026, 4.341, 13.084], [3.817, 4.778, 15.417], [5.504, 5.725, 9.608], [7.24, 0.463, 16.508], [4.438, 7.281, 20.036], [0.858, 0.432, 13.859], [6.626, 2.354, 15.477], [6.103, 6.291, 16.201], [8.709, 9.517, 16.347], [8.402, 7.676, 15.654], [4.12, 0.218, 13.062], [3.699, 7.385, 15.9], [10.146, 2.4, 13.934], [2.436, 2.354, 17.974], [4.014, 3.589, 13.751], [5.894, 7.2, 18.481], [7.65, 8.054, 12.405], [9.725, 7.695, 19.62]]}, "structure_after_r2SCAN": {"cell_angstrom": [10.5, 10.5, 29.0], "elements": "O O O Si O Si O Si O O O Si Si O Si O Si O O Si O O O Si Si O O O Si Si O Si O Si O Si O Si O Si O O Si O Si O O O O Si O O O O O O O O O O Si O Si O Si O O O O O Si O Hf Hf O Hf O O O O O O Hf O Hf Hf O Hf O Hf O O O O O Hf Hf Hf O O Hf O Hf O O O O Hf Hf O O O Hf O O O Hf O O Hf O O O Hf O O O O O O Hf O Hf O O O Hf O O Hf O O Hf O Dy O O O O Zr O O O O Dy Zr O Zr O Zr O O O Zr Zr O O", "tags": "11101001101000111110100100000011100101010110010010110101001111001000111022211212212212111122111211121212112121212212112221222121211121221212122111111111111111111111111", "positions_angstrom": [[2.53, 5.76, 9.884], [4.391, 0.742, 9.767], [1.64, 9.054, 9.863], [3.048, 6.274, 8.406], [4.105, 5.086, 11.881], [3.704, 4.766, 5.94], [3.866, 1.414, 7.451], [3.922, 2.213, 10.376], [2.344, 10.318, 11.88], [5.513, 8.206, 5.326], [8.506, 3.226, 12.277], [8.765, 9.824, 6.258], [5.03, 0.634, 8.268], [2.208, 0.648, 5.502], [1.796, 8.828, 11.465], [5.404, 9.236, 12.259], [5.62, 7.142, 8.954], [7.371, 10.169, 10.873], [8.568, 1.617, 9.752], [8.962, 6.721, 6.45], [0.854, 7.603, 16.079], [8.94, 5.704, 7.729], [10.147, 10.12, 5.414], [2.707, 5.953, 11.492], [7.987, 1.631, 8.245], [7.657, 6.452, 5.479], [0.04, 3.918, 8.887], [5.44, 9.821, 7.376], [5.764, 9.775, 5.769], [8.961, 4.293, 8.526], [3.834, 1.958, 11.978], [6.737, 8.783, 11.446], [0.813, 1.251, 9.283], [3.611, 1.467, 5.851], [2.461, 5.691, 5.338], [4.486, 5.688, 16.016], [8.666, 0.412, 7.448], [8.794, 1.802, 13.042], [1.766, 6.825, 7.584], [0.726, 10.136, 9.066], [6.324, 6.992, 7.523], [8.098, 4.419, 9.864], [5.39, 4.745, 10.874], [6.371, 1.542, 8.318], [6.106, 6.777, 5.918], [9.476, 0.694, 12.014], [8.414, 3.063, 7.596], [5.112, 5.533, 5.515], [9.755, 9.77, 9.704], [1.471, 6.856, 5.975], [6.31, 8.081, 10.025], [0.545, 3.062, 11.335], [4.819, 0.511, 5.174], [5.176, 3.256, 10.301], [8.879, 8.308, 6.855], [6.659, 5.006, 11.831], [3.632, 4.993, 7.561], [3.628, 3.132, 5.528], [2.822, 7.561, 11.708], [0.524, 8.632, 12.424], [8.823, 0.248, 10.581], [9.393, 5.53, 11.932], [1.202, 9.896, 5.921], [1.726, 8.403, 5.441], [8.17, 4.604, 11.456], [1.096, 9.805, 7.525], [4.09, 7.516, 8.604], [7.354, 10.024, 5.442], [7.544, 1.216, 13.792], [2.606, 2.918, 9.752], [0.943, 2.818, 9.802], [10.402, 6.494, 5.708], [4.155, 8.829, 23.131], [9.412, 8.824, 23.143], [5.302, 0.076, 23.565], [2.621, 8.629, 15.894], [1.792, 3.502, 19.891], [0.376, 1.824, 21.746], [2.845, 9.601, 14.165], [5.628, 5.328, 21.746], [5.298, 3.579, 23.56], [9.592, 5.189, 14.504], [4.151, 5.326, 23.13], [8.158, 1.824, 21.56], [5.688, -0.128, 17.83], [1.493, 0.076, 22.028], [2.048, 8.74, 17.967], [3.352, 8.68, 19.513], [1.644, 0.168, 19.847], [8.686, 5.561, 19.486], [0.379, 8.826, 21.748], [8.153, 5.328, 21.559], [4.34, 5.553, 17.664], [4.408, 3.586, 19.645], [9.65, 9.571, 17.947], [1.488, 7.075, 22.024], [3.35, 1.954, 19.542], [0.815, 0.29, 17.993], [1.473, 0.115, 16.067], [2.862, 0.081, 23.504], [0.765, 6.956, 17.96], [0.055, 7.07, 23.558], [3.235, 5.216, 19.432], [5.298, 7.076, 23.562], [5.814, 3.456, 14.023], [6.962, -0.156, 19.613], [8.116, 0.076, 23.522], [8.18, 5.327, 16.086], [4.153, 1.826, 23.133], [4.682, 1.281, 14.42], [2.901, 5.322, 21.542], [1.772, 5.22, 17.97], [1.489, 3.574, 22.026], [2.907, 8.837, 21.543], [4.839, 8.545, 18.136], [5.633, 8.829, 21.751], [0.403, 3.603, 18.336], [1.879, 7.058, 19.843], [2.858, 3.577, 23.499], [9.41, 1.822, 23.143], [0.373, 5.323, 21.743], [7.157, 7.124, 19.964], [8.113, 7.077, 23.516], [6.743, 3.577, 22.042], [0.055, 3.573, 23.561], [10.198, 1.857, 17.815], [2.906, 1.824, 21.542], [9.649, 9.594, 14.566], [2.859, 7.078, 23.494], [9.621, 3.875, 19.739], [8.279, 8.871, 19.409], [1.706, 5.276, 12.566], [9.407, 5.322, 23.142], [9.796, 5.321, 17.522], [8.112, 3.575, 23.516], [8.162, 8.834, 21.56], [3.262, 1.326, 16.027], [0.059, 0.073, 23.563], [4.26, 0.165, 19.383], [6.748, 0.077, 22.046], [7.285, 8.382, 17.737], [5.632, 1.826, 21.752], [6.743, 7.077, 22.043], [7.326, 5.313, 18.116], [9.452, 7.431, 13.486], [7.822, 3.406, 15.968], [4.031, 10.053, 16.495], [5.121, 1.769, 17.036], [2.358, 2.186, 14.376], [0.064, 4.138, 13.045], [3.714, 4.475, 15.295], [5.48, 5.672, 9.596], [7.109, 0.145, 16.319], [4.437, 6.862, 19.834], [0.826, 0.237, 13.744], [6.545, 2.064, 15.364], [6.103, 5.916, 15.966], [8.567, 9.226, 16.141], [8.38, 7.366, 15.473], [4.103, 0.03, 12.896], [3.773, 7.082, 15.613], [10.111, 2.218, 13.904], [2.334, 1.969, 17.776], [3.964, 3.351, 13.64], [5.889, 6.82, 18.293], [7.762, 7.957, 12.322], [9.722, 7.265, 19.301]]}, "notes_on_the_results": {"known_limit": "Where our DFT code holds a lanthanide's 4f shell in the core, it uses pslibrary's PAW files with an added f projector. That projector was set by agreement with VASP, so a repeat in VASP isn't wholly independent. "}, "run_times": ["melt and quench of 2 cells with the learned potential PET-MAD, 64 runs (167 atoms): 2,020 to 5,222 s each on 4 vCPUs (AMD EPYC, Intel Xeon).", "r²SCAN relaxation in our DFT code, 128 runs (167 atoms): 122 to 805 s each on 16 vCPUs (AMD EPYC, Intel Xeon).", "HSE06 single point in our DFT code, 4 runs (167 atoms): 458 to 646 s each on 16 vCPUs (AMD EPYC)."]}